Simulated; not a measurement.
{"title": "Ru dissolved in TiSi", "series": ["Guests in TiSi, between the sites", "Guests in TiSi, on the Si site", "Guests in TiSi, on the Ti site", "Ru in silicides, between the sites", "Ru in silicides, on a metal's site", "Ru in silicides, on a non-metal's site"], "method": "Plane-wave PAW DFT in our DFT code, in a neutral periodic cell of the ideal crystal, of fixed size, at 0 K, with no zero-point energy or spin–orbit coupling. The learned potential PET-MAD-S 1.6 proposed starting structures, and gives none of the values. r²SCAN relaxed them with quicker settings: a 2×2×2 k-mesh, a smearing of 0.2 eV, coarser grids, larger cores for a host's late metals, and plane waves that fade out around 390 eV. r²SCAN's energies are single points at those structures, on a 6×6×5 mesh (interpolated from a coarser one) with that cutoff at 450 eV and a search for lower electronic and magnetic states, and are extrapolated from a smearing of 0.1 eV to none. PBEsol, RPBE and optB86b-vdW gave single points on the coarse mesh, with spin only where r²SCAN has moments and with those structures stretched to each one's own lattice, and take r²SCAN's correction for the mesh.", "definitions": "A solution energy is that of putting one guest atom in the crystal, and is positive where that costs energy. The guest comes from hexagonal close-packed Ru. A removed host atom goes to a reservoir at either of two limits. Each is where the host meets that pure element (hexagonal close-packed Ti; diamond-cubic Si) or, if that comes first, where the other element's vacancies cost nothing. Each method has its own limits, which are named as in r²SCAN. These are outer bounds, which ignore antisites, the host's other compounds and any that the guest would form. A relaxation volume is by how much the defect would swell the crystal at a fixed shape (which the bulk modulus also assumes), from the cell's pressure. The strain energy is roughly what that swelling would take off the solution energy, and hasn't been taken off. A route's highest saddle includes the making of any vacancy, and so is its activation energy in equilibrium, along its easiest direction. Routes and sites that aren't listed aren't compared, and may be lower.", "known_errors": "These solution energies haven't been checked against measurements. Interstitials' barriers in compounds haven't been checked against measurements. In compounds, activation energies were on average 51% off the measured ones, and 9 of 10 were too high. That misses our mark for the values. In tests, a final mesh 1.6 times as dense moved 9 solution energies by 0.03 eV on average (0.9% of their size, and 0.06 eV at most). Cells of twice the size moved 15 solution energies by 0.05 eV on average (1.4% of their size, and 0.19 eV at most). VASP in our DFT code's place moved 9 solution energies by 0.01 eV on average (0.3% of their size, and 0.03 eV at most).", "host": {"name": "TiSi", "structure": "FeB type", "space_group": "Pnma (62)", "r²SCAN lattice constants, Å": [6.507, 3.631, 4.99], "r²SCAN bulk modulus, GPa": 155, "supercell": "96 sites, at least 11.91 Å from their images", "formation energy, eV per atom": {"r²SCAN": -0.81, "PBEsol": -0.85, "RPBE": -0.74, "optB86b-vdW": -0.77}, "r²SCAN mean Bader charges, e": {"Ti": 1.26, "Si": -1.26}, "r²SCAN chemical potentials, in eV from the pure elements'": {"Ti-rich": {"Ti": 0.0, "Si": -1.61}, "Si-rich": {"Ti": -1.61, "Si": 0.0}}}, "sites": {"on the Ti site": {"solution energy, eV": {"against pure Ti": {"r²SCAN": 1.54, "PBEsol": 1.53, "RPBE": 1.41, "optB86b-vdW": 1.55}, "Ti-rich": {"r²SCAN": 1.54, "PBEsol": 1.53, "RPBE": 1.41, "optB86b-vdW": 1.55}, "Si-rich": {"r²SCAN": -0.07, "PBEsol": -0.18, "RPBE": -0.06, "optB86b-vdW": 0.0}}, "agreement": "r²SCAN, PBEsol, RPBE and optB86b-vdW put its value against pure Ti from 1.41 to 1.55 eV, a spread of 9% of r²SCAN's value.", "in r²SCAN": {"guest's nearest atoms' distances, Å": {"Si": [2.5, 2.5, 2.5, 2.54, 2.55, 2.69, 2.71], "Ti": [3.23, 3.23, 3.24, 3.24, 3.24, 3.25]}, "guest's Bader charge, e": -0.58, "guest's Bader volume, Å³": 18.1, "guest's moment, μB": 0.0, "relaxation volume, Å³": -3.4, "those distances in the perfect crystal, Å": {"Si": [2.56, 2.57, 2.57, 2.57, 2.57, 2.72, 2.76], "Ti": [3.19, 3.19, 3.23, 3.23, 3.23, 3.23]}, "guest's distance from the site, Å": 0.05, "largest move of a host atom, Å": 0.08, "strain energy of the fixed cell, eV": 0.0, "atoms around the guest (x y z from it, Å)": "Si 1.72 -1.81 0.08; Si -0.88 0.01 -2.34; Si 1.72 1.82 0.08; Si -1.42 -1.79 1.10; Si -1.42 1.81 1.10; Si 2.32 0.01 -1.37; Si -0.87 0.01 2.57; Ti 0.93 -1.82 2.51; Ti 0.92 -1.83 -2.50; Ti 0.91 1.85 -2.50; Ti -2.36 -1.82 -1.28; Ti 0.93 1.84 2.51; Ti -2.36 1.83 -1.28; Ti 3.17 0.01 1.23"}}, "on the Si site": {"solution energy, eV": {"against pure Si": {"r²SCAN": 1.56, "PBEsol": 1.82, "RPBE": 1.45, "optB86b-vdW": 1.6}, "Ti-rich": {"r²SCAN": -0.05, "PBEsol": 0.12, "RPBE": -0.03, "optB86b-vdW": 0.05}, "Si-rich": {"r²SCAN": 1.56, "PBEsol": 1.82, "RPBE": 1.45, "optB86b-vdW": 1.6}}, "agreement": "r²SCAN, PBEsol, RPBE and optB86b-vdW put its value against pure Si from 1.45 to 1.82 eV, a spread of 24% of r²SCAN's value.", "in r²SCAN": {"guest's nearest atoms' distances, Å": {"Si": [2.43, 2.43, 3.14], "Ti": [2.49, 2.51, 2.51, 2.66, 2.66, 2.7, 2.87]}, "guest's Bader charge, e": -1.68, "guest's Bader volume, Å³": 21.2, "guest's moment, μB": 0.0, "relaxation volume, Å³": 5.3, "those distances in the perfect crystal, Å": {"Si": [2.39, 2.39], "Ti": [2.56, 2.57, 2.57, 2.57, 2.57, 2.72, 2.76]}, "guest's distance from the site, Å": 0.2, "largest move of a host atom, Å": 0.1, "strain energy of the fixed cell, eV": 0.01, "atoms around the guest (x y z from it, Å)": "Si -0.41 1.83 1.54; Si -0.41 -1.83 1.55; Ti 1.00 0.00 -2.28; Ti -1.25 -1.92 -1.03; Ti -1.25 1.92 -1.03; Ti 1.95 -1.80 0.19; Ti 1.95 1.80 0.19; Ti -2.24 0.00 1.51; Ti 1.01 0.00 2.68; Si -3.00 0.00 -0.94"}}, "added, as an interstitial": {"solution energy, eV": {"r²SCAN": 3.42, "PBEsol": 3.49, "RPBE": 3.19, "optB86b-vdW": 3.41}, "agreement": "r²SCAN, PBEsol, RPBE and optB86b-vdW put it from 3.19 to 3.49 eV, a spread of 9% of r²SCAN's value.", "in r²SCAN": {"form": "The guest lies off the sites, 1.99 Å from the nearest.", "guest's nearest atoms' distances, Å": {"Si": [2.32, 2.42, 2.45, 2.45], "Ti": [2.35, 2.35, 2.35, 2.41]}, "guest's Bader charge, e": -1.49, "guest's Bader volume, Å³": 17.6, "guest's moment, μB": 0.0, "relaxation volume, Å³": 22.8, "atoms around the guest (x y z from it, Å)": "Si -1.14 0.00 -2.02; Ti 0.47 2.10 -0.95; Ti 0.47 -2.10 -0.95; Ti -2.27 0.00 0.62; Ti 1.54 0.00 1.85; Si 2.24 0.00 -0.91; Si -0.48 -1.80 1.59; Si -0.48 1.80 1.59; Si -1.08 0.00 3.10; Si 2.81 -1.86 0.53; Si 2.81 1.86 0.53", "strain energy of the fixed cell, eV": 0.18}}}, "compared": {"Ti-rich": {"lowest of these sites": {"r²SCAN": "Si site", "PBEsol": "Si site", "RPBE": "Si site", "optB86b-vdW": "Si site"}, "each route's highest saddle over the guest on its lowest site, eV": {"as an interstitial": {"r²SCAN": 4.72, "PBEsol": 4.55, "RPBE": 4.4, "optB86b-vdW": 4.49}, "by Ti vacancies": {"r²SCAN": 7.8, "PBEsol": 7.67, "RPBE": 7.16, "optB86b-vdW": 7.48}}, "lowest of these routes": {"r²SCAN": "as an interstitial", "PBEsol": "as an interstitial", "RPBE": "as an interstitial", "optB86b-vdW": "as an interstitial"}}, "Si-rich": {"lowest of these sites": {"r²SCAN": "Ti site", "PBEsol": "Ti site", "RPBE": "Ti site", "optB86b-vdW": "Ti site"}, "each route's highest saddle over the guest on its lowest site, eV": {"as an interstitial": {"r²SCAN": 4.73, "PBEsol": 4.85, "RPBE": 4.43, "optB86b-vdW": 4.54}, "by Ti vacancies": {"r²SCAN": 4.6, "PBEsol": 4.56, "RPBE": 4.23, "optB86b-vdW": 4.44}}, "lowest of these routes": {"r²SCAN": "by Ti vacancies", "PBEsol": "by Ti vacancies", "RPBE": "by Ti vacancies", "optB86b-vdW": "by Ti vacancies"}}}, "run_times": ["r²SCAN relaxation of the perfect supercell, in our DFT code (96 atoms): 67 s on 16 vCPUs (AMD EPYC).", "r²SCAN single points at the full cutoff, on the fine mesh with a search for lower electronic states, and on the coarse mesh, in our DFT code, 6 runs (96 to 97 atoms): 26 to 36 s each on one H100.", "single points in PBEsol, RPBE, optB86b-vdW, in our DFT code, 4 runs (96 to 97 atoms): 11 to 16 s each on one H100.", "relaxations of a reference crystal or molecule in each functional, in our DFT code, 8 runs (2 to 8 atoms): 6 to 63 s each on 8 vCPUs (AMD EPYC).", "a search for single sites' forms with the learned potential PET-MAD-S 1.6, which only proposes structures, 2 runs (96 atoms): 42 to 143 s each on 4 vCPUs (AMD EPYC, Intel Xeon).", "r²SCAN relaxations of one site, in our DFT code, 2 runs (96 atoms): 144 to 159 s each on 8 vCPUs (AMD EPYC 9755).", "a search for forms and paths with the learned potential PET-MAD-S 1.6, which only proposes structures (97 atoms): 1,164 s on 8 vCPUs (AMD EPYC).", "a stretch of the search for the lowest path, which is many r²SCAN relaxations and elastic bands, in our DFT code (97 atoms): 158 s on one H100."]}